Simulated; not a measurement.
{"material": "amorphous HfSiO₄", "defect": "Ti in place of Hf", "method": "These results are calculated by density functional theory, in the hybrid HSE06 unless a key names another functional. The film is modelled by 6 periodic cells, with no surface, which were chosen from 8 for a low energy, a wide gap and few dangling bonds. First the learned potential PET-MAD-S 1.6 quenched them from the melt at about 70 K/ps, with springs to keep hot anions from pairing. r²SCAN then aged each by keeping whichever of over 100 local disturbances lowered it, and r²SCAN+rVV10 relaxed it to zero stress. Plain r²SCAN then relaxed its atoms once more. Each site is a random Hf atom of a cell. The film only relaxes about the defect, and isn't melted or annealed with it, so an impurity that was there during growth may be bonded otherwise. Our plane-wave PAW DFT code relaxed each charge at fixed volume and spin, first in r²SCAN (500 eV) from distorted starts and from the neighbouring charges' structures, and then in HSE06 (450 eV) from the best of those, at Γ. Spin–orbit coupling and zero-point motion are left out. Charged cells have Kumagai and Oba's correction, and vertical levels that of Gake et al., both in our own code, with the film's dielectric constants from perturbation theory in r²SCAN, at Γ in one to three of its cells.", "known_error": "In our tests, mostly on vacancies, H and main-group guests in oxides and nitrides, a site's thermodynamic level in HSE06 moved by 0.05 eV in VASP at the same structures (root mean square), by 0.2 in a cell four times as large, and by 0.2 with 60% more starts, which moved a mean of six sites by 0.1. Most hardly moved, and a few by 1 eV or more. Those starts moved HSE06's vertical levels by 0.4 eV, and formation energies in both HSE06 and r²SCAN by 0.2, apart from two sites in Si₃N₄. Where we compared them, HSE06's gaps of such cells lay from about 1.5 eV under measured ones (SiO₂ and AlN) to about 1 over (Nb₂O₅), so whether a level near an edge is in a real film's gap isn't settled.", "check_against_measurements": "In HSE06, eleven vertical levels in amorphous oxides were 0.9 eV from measured absorption, photoemission and detrapping energies (root mean square), which misses our bar of 0.6, though an absorption also has the attraction that these leave out. The error in a change was 1.2 eV, against 2.1 for predicting none. HSE06's thermodynamic levels in two silicate glasses failed against redox potentials in melts: under 80% of pairs were in order, and changes were worse than predicting none. A melt compensates each charge and these cells don't, and the errors follow the defect's charge, by about 1 eV for each unit.", "definitions": "A level is the Fermi level at which two relaxed charges are equal in energy, whatever barrier lies between them. A vertical level keeps the atoms of its first charge, and has no attraction between electron and hole. Each method's edges are its own highest filled and lowest empty levels of the same cell with nothing added. They can be tail states, and they and the film's own traps can lie on the miscoordinated atoms that a fast quench leaves. U is the level at which a charge gains an electron less that at which it loses one. It is given only at sites where every carrier is on or beside the defect, and the spin on the Ti changes in both steps with no bond between anions made or broken, so its mean needn't be the difference of the mean levels. A carrier counts as spread if under about half of it lies in a sphere of 15 atoms' volume. So small a cell can't hold a shallow, hydrogen-like state. A state with no unpaired electron is spin-restricted. Each method has its own state of each charge, which is the lowest that it found, except that one with a spread carrier has to be 0.7 eV lower to count, and one with a carrier trapped elsewhere 0.5 eV. Charges that weren't tried can be lower, as the film itself can trap further carriers. A bond is any contact within 0.45 Å of the covalent radii's sum that no third atom bridges at over 80°. Formation energies have the Fermi level at the method's own valence edge, and exchange atoms with ω-Ti and hcp Hf. They leave out what the glass itself gained, where undoing the defect shows a gain. If the Ti held all the change, its formal valence would be the charge plus 4. An atom's spin or share is that in its Voronoi cell.", "charges_tried": ["+1", "0", "−1", "−2"], "site": "1 of 6", "place_angstrom": [0.59, 6.2, 6.61], "bonds_of_the_Hf_that_was_there_in_r2scan": "O at 2.05, O at 2.07, O at 2.09, O at 2.11, O at 2.11, O at 2.21 Å", "the_host_cells_atoms_by_number_of_bonds_in_r2scan": {"Hf": {"5": 2, "6": 12, "7": 2, "8": 2}, "O": {"2": 36, "3": 31, "4": 5}, "Si": {"4": 17, "5": 1}}, "structure_before_relaxing_made_from_the_r2scan_host": {"lattice_angstrom": [[11.572, 0.355, 0.356], [0.357, 11.033, -0.283], [0.352, -0.285, 11.253]], "positions_angstrom": {"Hf1": [3.25, 3.2, 6.67], "Hf2": [8.77, 5.44, 6.01], "Hf3": [2.67, 8.62, 6.15], "Hf4": [2.84, 6.57, 9.41], "Hf5": [0.67, 9.71, -0.12], "Hf6": [3.5, 2.41, 3.36], "Hf7": [0.32, 1.63, 1.77], "Hf8": [6.57, 3.13, 6.55], "Hf9": [3.47, 0.75, 0.31], "Hf10": [0.49, 3.52, 4.79], "Hf11": [5.27, 6.72, 6.67], "Hf12": [10.59, 7.65, 10.1], "Hf13": [1.68, 0.74, 9.2], "Hf14": [11.48, 4.37, 10.07], "Hf15": [1.31, 0.48, 5.88], "Hf16": [6.05, 4.79, 9.26], "Hf17": [9.54, 1.51, 6.75], "O18": [0.95, 11.45, 3.17], "O19": [2.25, 2.2, 5.0], "O20": [1.36, 9.3, 1.7], "O21": [9.23, 7.22, 6.86], "O22": [10.44, 0.63, 1.52], "O23": [2.72, 4.37, 1.02], "O24": [3.57, 7.61, -0.39], "O25": [12.03, 2.6, 9.55], "O26": [6.79, 7.86, 6.3], "O27": [2.51, 6.87, 7.48], "O28": [1.27, 7.74, 10.05], "O29": [8.77, 8.81, 4.76], "O30": [7.35, 1.3, 6.93], "O31": [4.82, 6.25, 8.56], "O32": [0.79, 5.78, 1.98], "O33": [4.19, 7.6, 5.08], "O34": [7.98, 6.93, 1.69], "O35": [8.7, 7.55, 10.51], "O36": [-0.24, 2.93, 3.08], "O37": [8.14, 6.01, 4.29], "O38": [10.87, 5.4, 5.78], "O39": [4.35, 8.7, 7.47], "O40": [11.38, 2.32, 6.17], "O41": [5.96, 10.83, 7.88], "O42": [2.33, 1.64, 7.45], "O43": [4.88, 3.63, 7.69], "O44": [1.59, -0.82, 7.57], "O45": [10.54, 9.04, 8.75], "O46": [7.94, 2.31, 10.97], "O47": [0.63, 8.27, 6.69], "O48": [7.37, 4.51, 2.29], "O49": [1.61, 0.21, 11.35], "O50": [9.88, 5.38, 2.55], "O51": [4.13, 5.16, 5.46], "O52": [1.75, 9.58, 4.54], "O53": [8.53, -0.8, 2.84], "O54": [9.13, 0.39, 5.13], "O55": [3.86, 10.68, 9.33], "O56": [8.26, 9.83, 7.06], "O57": [7.31, 3.33, 8.68], "O58": [2.26, 4.65, 9.83], "O59": [8.8, 3.46, 6.42], "O60": [4.78, 4.02, 10.45], "O61": [3.35, 6.24, 2.9], "O62": [3.01, 2.12, 10.37], "O63": [1.59, 4.37, 6.51], "O64": [11.44, 6.11, 8.83], "O65": [4.05, 9.95, 0.64], "O66": [9.31, 1.62, 8.73], "O67": [11.15, 5.99, 11.46], "O68": [11.04, 9.53, 3.81], "O69": [12.18, 10.65, 9.55], "O70": [4.76, 1.98, 5.74], "O71": [7.08, 1.96, 2.25], "O72": [11.33, 11.1, 6.94], "O73": [7.05, 5.64, 10.69], "O74": [2.15, 4.15, 3.54], "O75": [9.59, 4.01, 9.84], "O76": [5.38, 1.24, 0.36], "O77": [3.33, -0.32, 5.83], "O78": [6.33, 10.63, 5.29], "O79": [10.3, 9.41, 0.4], "O80": [6.86, 3.3, 4.59], "O81": [6.02, 8.14, 0.68], "O82": [4.99, 3.48, 2.77], "O83": [5.7, 8.91, 9.7], "O84": [4.37, 0.65, 3.6], "O85": [2.46, 1.77, 1.84], "O86": [7.9, 0.17, 0.53], "O87": [1.85, 6.72, 5.0], "O88": [11.48, 3.96, 0.87], "O89": [6.81, 5.27, 6.91], "Si90": [6.59, 3.31, 3.01], "Si91": [7.07, 10.86, 6.71], "Si92": [3.26, 3.67, 10.72], "Si93": [2.26, 5.2, 2.3], "Si94": [9.12, -0.37, 1.41], "Si95": [0.91, 9.81, 3.16], "Si96": [11.12, 5.43, 1.56], "Si97": [4.96, 9.76, 8.54], "Si98": [8.31, 8.41, 6.26], "Si99": [9.52, 10.05, 4.04], "Si100": [4.74, 8.7, -0.11], "Si101": [7.26, 7.19, 0.26], "Si102": [11.75, 9.94, 8.05], "Si103": [6.94, 1.49, 0.7], "Si104": [8.58, 2.77, 9.56], "Si105": [3.35, 6.29, 4.53], "Si106": [4.61, 0.39, 5.17], "Si107": [8.31, 5.74, 2.7], "Ti108": [0.59, 6.2, 6.61]}}, "gap_in_hse06_ev": 5.88, "gap_in_r2scan_ev": 4.72, "levels": [{"charges": "+1/0", "above_valence_edge_in_hse06_ev": 0.74, "below_conduction_edge_in_hse06_ev": 5.14, "above_valence_edge_in_r2scan_ev": -0.05, "notes_on_hse06": ["Here the spin changes on the atoms beside the Ti, and hardly on the Ti itself."]}, {"charges": "0/−1", "above_valence_edge_in_hse06_ev": 3.63, "below_conduction_edge_in_hse06_ev": 2.25, "above_valence_edge_in_r2scan_ev": 3.18}, {"charges": "−1/−2", "above_valence_edge_in_hse06_ev": 5.61, "below_conduction_edge_in_hse06_ev": 0.27, "above_valence_edge_in_r2scan_ev": 4.73}], "vertical_levels": [{"from_charge": "+1", "to_charge": "0", "above_valence_edge_in_hse06_ev": 3.07, "below_conduction_edge_in_hse06_ev": 2.8}, {"from_charge": "0", "to_charge": "−1", "above_valence_edge_in_hse06_ev": 4.85, "below_conduction_edge_in_hse06_ev": 1.03}, {"from_charge": "−1", "to_charge": "0", "above_valence_edge_in_hse06_ev": 2.49, "below_conduction_edge_in_hse06_ev": 3.39}, {"from_charge": "−1", "to_charge": "−2", "above_valence_edge_in_hse06_ev": 6.63, "below_conduction_edge_in_hse06_ev": -0.75, "notes_on_hse06": ["Here it lies within the conduction band."]}, {"from_charge": "−2", "to_charge": "−1", "above_valence_edge_in_hse06_ev": 4.52, "below_conduction_edge_in_hse06_ev": 1.36}], "u_by_charge_in_hse06_ev": {"−1": 1.98}, "states_in_hse06": [{"charge": "+1", "unpaired_electrons": 1, "carriers": "on or beside the defect", "lowest_of_the_charges_tried_at_fermi_levels": "below 0.74 eV", "formation_energy_in_r2scan_ev": 1.8, "correction_included_in_hse06_ev": -0.02, "bonds_of_the_added_Ti": "O at 1.90, O at 1.91, O at 1.95, O at 1.98, O at 2.01, O at 2.07 Å", "atoms_with_most_spin": [{"atom": "O47", "spin": 0.83, "from_the_added_atom_angstrom": 2.0, "bonds": "Ti at 1.95, Hf at 2.26 Å"}, {"atom": "O45", "spin": 0.12, "from_the_added_atom_angstrom": 3.2, "bonds": "Si at 1.59, Hf at 2.02 Å"}], "other_minima": [{"uncorrected_energy_over_this_in_hse06_ev": -0.13, "unpaired_electrons": 1, "carriers": "some trapped elsewhere in the film"}, {"uncorrected_energy_over_this_in_hse06_ev": 0.66, "unpaired_electrons": 1}, {"uncorrected_energy_over_this_in_hse06_ev": 1.04, "unpaired_electrons": 1}], "unpaired_electrons_tried_in_either_method": [1], "starts": {"HSE06": 4, "r²SCAN": 10}, "largest_force_ev_per_angstrom": 0.023, "relaxed_positions_of_atoms_that_moved_over_0.15_angstrom": {"Hf3": [2.51, 8.43, 6.16], "Hf13": [1.71, 0.85, 9.3], "O21": [9.05, 7.23, 6.91], "O25": [12.11, 2.71, 9.47], "O26": [6.68, 7.96, 6.25], "O27": [2.27, 6.88, 7.56], "O38": [10.92, 5.4, 5.96], "O39": [4.21, 8.65, 7.49], "O44": [1.43, -1.07, 7.63], "O45": [10.94, 8.91, 8.55], "O47": [0.34, 7.84, 6.24], "O69": [12.04, 10.93, 9.66], "O81": [6.13, 8.24, 0.6], "O87": [1.82, 6.54, 5.09], "Si102": [11.74, 10.24, 8.21], "Ti108": [0.68, 5.98, 6.72]}}, {"charge": "0", "unpaired_electrons": 0, "lowest_of_the_charges_tried_at_fermi_levels": "above 0.74 eV and below 3.63 eV", "formation_energy_in_r2scan_ev": 1.75, "bonds_of_the_added_Ti": "O at 1.91, O at 1.91, O at 1.99, O at 2.03, O at 2.04, O at 2.04 Å", "unpaired_electrons_tried_in_either_method": [0], "starts": {"HSE06": 1, "r²SCAN": 11}, "largest_force_ev_per_angstrom": 0.029, "relaxed_positions_of_atoms_that_moved_over_0.15_angstrom": {"O21": [9.06, 7.23, 6.91], "O38": [10.96, 5.47, 5.94], "O47": [0.66, 8.14, 6.81], "Ti108": [0.77, 6.1, 6.7]}}, {"charge": "−1", "unpaired_electrons": 1, "carriers": "on or beside the defect", "lowest_of_the_charges_tried_at_fermi_levels": "above 3.63 eV and below 5.61 eV", "formation_energy_in_r2scan_ev": 4.93, "correction_included_in_hse06_ev": 0.31, "bonds_of_the_added_Ti": "O at 1.98, O at 1.99, O at 2.05, O at 2.12, O at 2.15, O at 2.19 Å", "atoms_with_most_spin": [{"atom": "Ti108", "spin": 0.9}], "unpaired_electrons_tried_in_either_method": [1], "starts": {"HSE06": 1, "r²SCAN": 10}, "largest_force_ev_per_angstrom": 0.013, "relaxed_positions_of_atoms_that_moved_over_0.15_angstrom": {"Hf3": [2.5, 8.55, 6.28], "Hf4": [2.96, 6.47, 9.49], "Hf6": [3.49, 2.64, 3.18], "Hf13": [1.64, 0.67, 9.05], "Hf15": [1.54, 0.5, 5.69], "O19": [2.38, 2.3, 4.9], "O21": [9.06, 7.24, 6.89], "O24": [3.51, 7.88, -0.45], "O26": [6.69, 7.9, 6.08], "O27": [2.57, 6.77, 7.58], "O31": [4.98, 6.5, 8.55], "O32": [0.79, 5.83, 1.82], "O33": [4.04, 7.64, 5.12], "O34": [7.83, 6.86, 1.79], "O35": [8.69, 7.38, 10.6], "O41": [5.88, 10.88, 7.71], "O44": [1.69, -0.66, 7.37], "O45": [10.25, 8.99, 8.89], "O47": [0.6, 8.2, 6.99], "O48": [7.57, 4.39, 2.33], "O58": [1.92, 4.69, 10.03], "O60": [4.31, 4.72, 10.2], "O61": [3.23, 6.37, 2.93], "O62": [3.13, 2.26, 10.35], "O65": [4.18, 10.09, 0.64], "O67": [10.99, 5.88, 11.46], "O69": [12.22, 10.48, 9.45], "O70": [4.89, 2.04, 5.83], "O72": [11.07, 10.91, 7.05], "O73": [6.94, 5.53, 10.78], "O74": [2.08, 4.28, 3.55], "O77": [3.43, -0.16, 5.51], "O78": [6.41, 10.75, 5.12], "O82": [5.08, 3.66, 2.74], "O83": [5.73, 9.07, 9.65], "O84": [4.55, 1.02, 3.49], "O87": [1.75, 6.69, 5.14], "Si92": [3.1, 3.8, 10.75], "Si100": [4.78, 8.84, -0.17], "Si102": [11.42, 9.79, 8.13], "Si106": [4.75, 0.58, 5.02], "Ti108": [0.73, 6.06, 6.8]}}, {"charge": "−2", "unpaired_electrons": 2, "carriers": "on or beside the defect", "lowest_of_the_charges_tried_at_fermi_levels": "above 5.61 eV", "formation_energy_in_r2scan_ev": 9.66, "correction_included_in_hse06_ev": 0.95, "bonds_of_the_added_Ti": "O at 2.08, O at 2.13, O at 2.13, O at 2.16, O at 2.25, O at 2.32 Å", "atoms_with_most_spin": [{"atom": "Ti108", "spin": 1.63}], "other_minima": [{"uncorrected_energy_over_this_in_hse06_ev": 0.46, "unpaired_electrons": 0}], "unpaired_electrons_tried_in_either_method": [0, 2], "starts": {"HSE06": 2, "r²SCAN": 22}, "largest_force_ev_per_angstrom": 0.041, "relaxed_positions_of_atoms_that_moved_over_0.15_angstrom": {"Hf3": [2.53, 8.55, 6.25], "Hf4": [2.96, 6.47, 9.43], "Hf6": [3.51, 2.63, 3.17], "Hf12": [10.56, 7.49, 10.11], "Hf13": [1.65, 0.69, 9.04], "Hf15": [1.55, 0.51, 5.69], "O19": [2.42, 2.27, 4.88], "O21": [9.07, 7.23, 6.88], "O24": [3.48, 7.9, -0.49], "O26": [6.7, 7.88, 6.08], "O27": [2.74, 6.82, 7.52], "O31": [5.04, 6.53, 8.59], "O34": [7.82, 6.85, 1.78], "O35": [8.68, 7.37, 10.59], "O41": [5.91, 10.93, 7.74], "O44": [1.7, -0.63, 7.36], "O45": [10.27, 8.99, 8.88], "O47": [0.66, 8.24, 6.99], "O48": [7.59, 4.37, 2.33], "O50": [9.93, 5.48, 2.66], "O57": [7.19, 3.27, 8.78], "O58": [1.9, 4.69, 10.01], "O60": [4.29, 4.72, 10.16], "O62": [3.13, 2.26, 10.35], "O64": [11.19, 5.98, 8.88], "O65": [4.17, 10.08, 0.65], "O67": [11.0, 5.89, 11.49], "O69": [12.22, 10.5, 9.45], "O70": [4.93, 2.03, 5.84], "O72": [11.07, 10.92, 7.06], "O73": [6.94, 5.5, 10.79], "O77": [3.45, -0.17, 5.51], "O78": [6.42, 10.73, 5.14], "O82": [5.1, 3.65, 2.74], "O83": [5.74, 9.09, 9.65], "O84": [4.58, 1.0, 3.49], "Si92": [3.09, 3.81, 10.73], "Si100": [4.76, 8.83, -0.18], "Si102": [11.44, 9.79, 8.13], "Si106": [4.76, 0.57, 5.03], "Ti108": [0.74, 6.1, 6.77]}}]}